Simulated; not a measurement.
{"formula": "C10H20CaN2O8S2", "space_group": "P-1", "property": "lattice thermal conductivity", "of": {"temperature_K": 600}, "method": {"name": "the phonons' Boltzmann equation with three-phonon, four-phonon and isotope scattering, and wave-like tunnelling between branches, on forces from r²SCAN+rVV10", "program": "The DFT code, phono3py 4.13 and FourPhonon 1.3, with our own scripts for the force constants", "known_error": "In our tests near 300 K, some in PBEsol, crystals that were too anharmonic for this method or had imaginary modes came out at 0.3 to 4 times the measured value."}, "notes": ["An element's sites are numbered in the order in which the structure lists them.", "Wavevectors q are in the reciprocal axes of the conventional cell.", "The remaining notes are on the crystal's structure and ground state.", "The gap in r²SCAN+rVV10 is typically 20 to 30% too narrow, by our tests."], "caution": "Some of these results are doubtful; see the notes after them.", "values": {"conductivity_W_per_m_K": null}, "structure": {"cell": {"a": 5.472, "b": 7.818, "c": 9.572, "alpha": 72.01, "beta": 84.53, "gamma": 91.06}, "sites": [["Ca", "1a", 0, 0, 0], ["C", "2i", 0.058, 0.5716, 0.1871], ["C", "2i", 0.2073, 0.598, 0.5902], ["C", "2i", 0.2098, 0.7804, 0.4721], ["C", "2i", 0.2825, 0.5694, 0.0859], ["C", "2i", 0.4556, 0.82, 0.3773], ["O", "2i", 0.0767, 0.2974, 0.8369], ["O", "2i", 0.2623, 0.9321, 0.8172], ["O", "2i", 0.3211, 0.0241, 0.1279], ["O", "2i", 0.3928, 0.1645, 0.3152], ["N", "2i", 0.0099, 0.4254, 0.3046], ["H", "2i", 0.0593, 0.7848, 0.4036], ["H", "2i", 0.1196, 0.3196, 0.3125], ["H", "2i", 0.1824, 0.8841, 0.5262], ["H", "2i", 0.2086, 0.4888, 0.5409], ["H", "2i", 0.2309, 0.5944, 0.9742], ["H", "2i", 0.3715, 0.5898, 0.6484], ["H", "2i", 0.371, 0.4422, 0.1211], ["H", "2i", 0.4122, 0.6797, 0.0812], ["H", "2i", 0.3961, 0.1782, 0.5545], ["H", "2i", 0.4954, 0.7239, 0.3171], ["S", "2i", 0.4772, 0.0355, 0.2413]], "relaxed_in": "r²SCAN+rVV10", "starting_structure": "a measured one from the Crystallography Open Database"}, "ground_state": {"method": "r²SCAN+rVV10", "program": "dft", "energy_above_hull_meV_per_atom": 114, "magnetic_order": "none"}, "notes_on_the_results": {"notes": ["The conductivity isn't settled, since the calculation gives its phonons a mean width of 51.2% of their frequencies, counting none as over 100%, which is too wide for the method, whose limit is 8%. That width may be the method's error, since the crystal has stiff bonds, with phonons up to 3423 cm⁻¹, and where such bonds swing, as in a molecular ion, this method can overstate four-phonon scattering. Without four-phonon scattering, whose calculated rates are unsure once they are so high, the mean width would be 6.1%. The fitted force constants give no imaginary phonon.", "Much of the heat would pass by tunnelling between modes, which this method overestimates in a crystal of weakly bound layers, chains or molecules. The solution itself came to 4.21 W/(m K), as a mean over directions. That and the figures below may be far off, and count as no values. In our tests, crystals that were too anharmonic mostly came out at 0.4 to 0.9 times their measured conductivities, but CuI at 4 times. The force constants were fitted to the forces in 142 randomly displaced supercells, with Born charges found by perturbation theory with r²SCAN.", "By direction, the solution came to 4.13 W/(m K) along a, 4.83 along b and 4.37 along c, and its principal values are 2.65, 4.65 and 5.34. The lowest lies 39° from the normal to a and b. The lowest isn't settled, since much of it is tunnelling between modes, which this method overestimates across weakly bound layers or chains.", "The heat capacity is 2.83 MJ/(m³ K). In displacements as large as classical thermal motion's, the cubic forces are 19% of the harmonic ones. The strongest bonds set that figure, which says little of a loosely held atom. Over all the modes, most of which carry little heat, the phonons' widths are on average 51.2% of their frequencies, and would be 6.1% without four-phonon scattering. Four-phonon collisions make 69% of the scattering of those that carry the heat.", "Half of the heat is carried by phonons below 38 cm⁻¹, and nine tenths below 590, in a spectrum that reaches 3423 and whose widest gap runs from 1665 to 3012. Half is carried by free paths of over 0.38 nm, in modes that hold 0.29% of the heat capacity. Half is carried by phonons that are faster than 2.4 km/s, and half by those that live longer than 0.25 ps. These medians follow whichever modes still carry the heat, so more scattering can raise them.", "By frequency, in steps of 200 cm⁻¹ from zero, the shares of the heat are 70, 14, 6, 1, 0, 2 and 4%, with 1% above 1400. By branch, counted from the lowest at each wavevector, the first 6 carry 18, 40, 4, 0, 1 and 1%, and the other 123 together 37%.", "These are the 8 modes with the largest shares of the heat on this mesh of 105 wavevectors, each with its number of equivalent wavevectors, its frequency, speed and lifetime, and their joint share: branch 2 at q = (1/7, 0, 0), ×2, 27 cm⁻¹, 3.2 km/s, 1.8 ps, 22.4%; branch 2 at q = (1/7, −1/5, 0), ×2, 37 cm⁻¹, 3.2 km/s, 0.62 ps, 7.0%; branch 1 at q = (1/7, 0, 1/3), ×2, 31 cm⁻¹, 2.9 km/s, 0.42 ps, 5.1%; branch 2 at q = (1/7, 0, −1/3), ×2, 40 cm⁻¹, 1.9 km/s, 0.62 ps, 2.9%; branch 3 at q = (2/7, −1/5, 0), ×2, 60 cm⁻¹, 2.7 km/s, 0.38 ps, 2.6%; branch 1 at q = (0, 0, 1/3), ×2, 25 cm⁻¹, 1.7 km/s, 0.46 ps, 2.3%; branch 2 at q = (0, 1/5, 0), ×2, 27 cm⁻¹, 2.8 km/s, 0.23 ps, 2.2%; branch 2 at q = (0, 0, 1/3), ×2, 38 cm⁻¹, 2.9 km/s, 0.12 ps, 1.8%. The modes nearest Γ also stand for the longer waves that the mesh misses, so their shares, and those of the lowest frequencies, depend on the mesh. The four-phonon rates are sampled at random, so the lifetime and share of a mode that is scattered mostly that way can be far off.", "It would be 8% higher without four-phonon scattering, the same with one isotope of each element, and the same by relaxation times. Tunnelling between modes gives 99% of it, or 4.2 W/(m K), which is left out of the shares of the heat above. In grains of 100 nm, whose walls scatter every phonon, it is 4.21 W/(m K), or 100% as much. That includes 4.2 W/(m K) of tunnelling, which was calculated again with the walls' scattering added to the modes' widths. Of the heat in those grains, tunnelling aside, half is carried below 39 cm⁻¹ and nine tenths below 591, and the lowest three branches carry 61%. Tunnelling isn't calculated again for the mean values without four-phonon scattering and with one isotope of each element, but is held at 4.2 W/(m K).", "By the fitted force constants, the lowest optical mode at Γ is 61 cm⁻¹, with 58% of its kinetic energy on O (32% on O3 and 16% on O1) and 25% on C; and the lowest mode of the waves that double the cell, at q = (1/2, 1/2, 0), is 29 cm⁻¹, with 35% of its kinetic energy on C (11% on C4), 32% on O (12% on O4 and 11% on O1) and 11% on Ca. Under 40 cm⁻¹ the fit can be off by tens of cm⁻¹, and can hide a weak instability. A mode can be low because its atoms are heavy, so these shares needn't show which atom is held most loosely.", "At 600 K its phonons are strongly damped. Heat then also shifts their frequencies, which is left out, and can change the value by a third or more. The widths and the four-phonon share may be too high, and the conductivity too low, since the crystal has stiff bonds, with phonons up to 3423 cm⁻¹, and where such bonds swing, as in a molecular ion, this method can overstate four-phonon scattering. Hydrogen's zero-point motion is large, and its effect on the force constants is left out. In our test, r²SCAN gave LiH 1.5 times its measured conductivity, and NaH 3 times a pressed pellet's.", "In its harmonic spectrum, by frozen waves, a mode at Γ or on the zone's boundary is too soft, beside the calculation's noise, to be sure of its frequency or that it's real.", "The remaining notes are on the crystal's structure and ground state.", "Its volume ends 5% smaller than in the measured structure from which it began. The calculation leaves out thermal and zero-point expansion."]}, "run_times": {"this_property": ["Drawing of randomly displaced supercells: 14 s on 4 vCPUs (AMD EPYC).", "r²SCAN+rVV10 single point, 146 runs: from 6 s (129 atoms, 4 k-points) to 52 s (215 atoms, 4 k-points) on 16 vCPUs, summing to 46 min.", "r²SCAN DFPT permittivity and Born charges with their ground state (43 atoms, 30 k-points, further k-points of its own for the field's response): 28 s on 16 vCPUs (Intel Xeon).", "phono3py and FourPhonon, phonon Boltzmann transport with three-phonon scattering and randomly sampled four-phonon processes, after a fit of force constants to given forces (43 atoms, 105 three-phonon q-points): 83 min on 16 vCPUs (Intel Xeon).", "Together these used 35 vCPU-hours."]}}